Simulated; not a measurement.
{"step": "Ru(CO)2* → Ru(CO)* + CO*", "covered_by": "SiCl*, 8 in the cell, or 8.2 a nm²", "face": "CsCl-type RuSi(110)", "about": "Part of a network of reactions for the thermal atomic layer deposition of RuSi on itself. The slab was cut from the crystal at rev-vdW-DF2's lattice (a = 2.931 Å), and is 6.3 Å thick, with its lowest 50% of atoms held and Ru and Si outermost. In rev-vdW-DF2 it had the lowest surface energy of 8 endings of 5 low-index faces that aren't polar, each in its smallest cell, at chemical potentials midway between those of the film's equilibria with its two neighbouring solids. In rev-vdW-DF2's tests of this slab with Cl, CO and an adatom, a finer k-mesh than the energies' moved an energy of adsorption by up to 0.03 eV (1.5%), a wider cell (where the site was the same) by 0.02 eV (1.1%), and more held layers by 0.04 eV (2.2%), where the percentages are of those energies' mean size. The film is taken to be this form of the crystal, though it may grow in another, or be amorphous.", "method": "Plane-wave PAW DFT in our DFT code. rev-vdW-DF2 made the structures and vibrations, from starts that learned potentials proposed, and r²SCAN+rVV10, optB88-vdW and RPBE are single points on those structures. optB88-vdW is close kin to rev-vdW-DF2, so their agreement shows little. RPBE has no dispersion, so it binds large fragments too weakly, to the slab and to each other. A star marks what is adsorbed. Energies are electronic, with no zero-point energy unless they say so. PET-MAD ran with D3 dispersion. The slab is Ru32Si32, with its lowest 32 atoms held, in a cell of 0.97 nm² by 25 Å, with a dipole correction. Its k-mesh is 2×2 shifted for structures and 3×3 for energies, which are extrapolated from a Gaussian smearing of 0.2 eV. Each energy had a search for lower electronic states. rev-vdW-DF2's also tested for a magnet, and the other methods have spin only where it found one. In a bond or a structure the slab's atoms are marked (s) and the layer's (l), and z is from the slab's highest atom under the layer alone. Atoms count as bonded within 1.22 times the sum of their covalent radii plus 0.1 Å, and hollows of different stacking aren't told apart. Wavenumbers are with the slab held still, so by the reduced mass the stretch of a bond to one of its atoms is too low, by up to about half where that atom is much the lighter. The layer is held still too, so the stretch of a heavy atom's bond to one of its light atoms can be several times too low. The layer's copies are spectators, and whatever the equation names is added to them. Every structure has that same count, which stay whole on the slab but are arranged anew, and its energy is taken against the layer alone, as its own search arranged it, which needn't be the lowest way. What is added can squeeze the spectators into the rest of a small cell, which can cost more than on a wide face at this coverage. Only a metal atom that is added, bare or in a complex, may bond to spectators, and not if one of its ligands is their like. Any other bond to one counts as another species, and so as another step. Whether such a layer would form, or last at a process's temperature, isn't tested here. Each reactant and product is at its lowest found, in a cell of its own with the whole layer.", "the_layer_alone_in_rev-vdW-DF2": {"copies_by_their_bonds": {"Si to 2 Ru and 1 Si": 7, "Si to 1 Ru and 1 Si": 1}, "contacts_of_bonding_length_between_copies": {"Si–Si": 4, "Cl–Si": 1}}, "search": "The learned potential PET-MAD began 18 scans and 40 guesses with the bonds half made, tried tops in 64 further arrangements of the spectators, and refined the lowest. DFT tried 2 of its lowest paths, and a lower one may exist. Moves between sites, of the spectators too, are taken to be faster than the step.", "known_errors": ["Against 15 barriers of small molecules on Ru, Rh, Ir and NiAl, derived from measurements (three are those of functionals that match molecular beams, one of them RPBE), the mean absolute error was 0.41 eV (46% of the mean size) in rev-vdW-DF2, 0.50 (55%) in r²SCAN+rVV10, 0.35 (39%) in optB88-vdW and 0.16 (18%) in RPBE. On average rev-vdW-DF2 put the 7 from the gas 0.56 eV (77%) too low, the 5 splittings on the surface 0.29 eV (31%) too low and the 3 recombinations 0.28 eV (22%) too high. In rev-vdW-DF2, 29 differences between them of over 0.2 eV (0.87 on average) were 58% off, and 86% had the right sign. So rev-vdW-DF2 missed our pass mark (0.2 eV and 25%, with differences under 50% off and 85% right in sign). RPBE met it. Trends between faces are barely tested. No measured case had a halogen, a precursor or a large ligand, or was on Mo or a silicide.", "In all 26 whole reactions that were checked against tabulated enthalpies (of metal halides, carbonyls and RuO₄), all four methods put the way from the gaseous precursor to the film too far uphill, by a mean 1.6 to 1.9 eV a molecule (47% to 57% of the mean size). Their spread doesn't show this error, and how it's shared among the steps is unknown.", "That check is of clean faces. Among spectators only two values were checked, water's binding among O on Ru and CO's barrier to burning among O on Rh (with 0.44 of a layer, against the measured 0.5), and the mean absolute error was 0.18 eV (20% of the mean size) in rev-vdW-DF2, 0.33 (37%) in r²SCAN+rVV10, 0.18 (21%) in optB88-vdW and 0.27 (30%) in RPBE. These are too few for a pass.", "A lower arrangement may exist. A fragment that is no step's reactant has seldom had such a start.", "Of 161 random states and tops on covered faces, a search twice as long from another seed found one lower by over 0.1 eV for 29 (18%), by 1.12 eV at most, and only a higher one for 25. It found one for 1 of the 2 that had none.", "In 14 random cases with no spin in the narrower cells, VASP's r²SCAN+rVV10 gave the saddles' heights over their two ends within 0.008 eV of this program's on average (1.0% of their mean size), and 0.04 eV at worst."], "outcome": "In DFT a rough band between a minimum of the reactants and one of the products showed no saddle above both, so the top is the highest minimum on it.", "top_above_the_reactants_eV": {"covered": {"rev-vdW-DF2": 0.73, "r²SCAN+rVV10": 0.54, "optB88-vdW": 1.04, "RPBE": 0.69, "range": "0.50 eV, 67% of their mean size (0.50 eV without RPBE)"}, "clean": {"rev-vdW-DF2": 0.69, "r²SCAN+rVV10": 0.71, "optB88-vdW": 0.7, "RPBE": 0.77}}, "top_above_the_products_eV": {"covered": {"rev-vdW-DF2": 3.5, "r²SCAN+rVV10": 3.62, "optB88-vdW": 3.15, "RPBE": 3.37, "range": "0.47 eV, 14% of their mean size (0.47 eV without RPBE)"}, "clean": {"rev-vdW-DF2": 0.25, "r²SCAN+rVV10": 0.27, "optB88-vdW": 0.3, "RPBE": 0.48}}, "reaction_energy_eV": {"covered": {"rev-vdW-DF2": -2.77, "r²SCAN+rVV10": -3.08, "optB88-vdW": -2.11, "RPBE": -2.69, "range": "0.97 eV, 36% of their mean size (0.97 eV without RPBE)", "signs": "agree"}, "clean": {"rev-vdW-DF2": 0.44, "r²SCAN+rVV10": 0.44, "optB88-vdW": 0.41, "RPBE": 0.29}}, "rise_of_the_top_from_the_clean_face_eV": {"r²SCAN+rVV10": 0.75, "optB88-vdW": 0.7, "RPBE": 1.18, "signs": "agree"}, "rates": {"about": "By transition-state theory, at kT/h over the highest in free energy of the top and the two sides, with no tunnelling, diffusion or count of equivalent paths. Where two fragments meet, a constant is per site, and is to be multiplied by both coverages. The adsorbate's atoms vibrate harmonically on a rigid slab, with imaginary modes and those under 50 cm⁻¹ raised to that, which understates the entropy of what is loosely bound. They leave out the layer's own vibrations and the entropy of its arrangements.", "°C": [200, 300, 400], "forward": {"rev-vdW-DF2_zero_point_change_to_the_top_eV": 0.02, "rev-vdW-DF2_prefactor_over_the_top_at_300_°C_per_s": "6.6e+12", "log10_rate_constant_per_s": {"rev-vdW-DF2": [4.7, 6.2, 7.3], "r²SCAN+rVV10": [6.8, 7.9, 8.7], "optB88-vdW": [1.5, 3.5, 5.0], "RPBE": [5.3, 6.6, 7.6], "range": [5.3, 4.4, 3.7], "range_without_RPBE": [5.3, 4.4, 3.7]}}, "backward": {"rev-vdW-DF2_zero_point_change_to_the_top_eV": 0.02, "rev-vdW-DF2_prefactor_over_the_top_at_300_°C_per_s": "2.1e+12", "log10_rate_constant_per_s": {"rev-vdW-DF2": [-25.2, -18.6, -14.0], "r²SCAN+rVV10": [-26.5, -19.7, -14.9], "optB88-vdW": [-21.4, -15.5, -11.3], "RPBE": [-23.8, -17.5, -13.0], "range": [5.1, 4.2, 3.6], "range_without_RPBE": [5.1, 4.2, 3.6]}}}, "in_rev-vdW-DF2": {"apart": {"Ru(CO)2*": "Ru to 2 Ru and 2 Si; C to 1 Ru; Ru to a spectator's Si (×2)", "Ru(CO)*": "Ru to 2 Ru and 2 Si; Ru to a spectator's Si (×4)", "CO*": "C to 1 Ru"}, "along_the_path": {"before": {"eV_against_the_top_on_the_structures_mesh": -0.35, "parting_Ru1–C2_Å": 2.09, "bonded": "Ru to 2 Ru and 2 Si; C to 1 Ru; Ru to a spectator's Si (×3)"}, "top": {"eV_against_the_top_on_the_structures_mesh": 0.0, "parting_Ru1–C2_Å": 2.9, "bonded": "Ru to 2 Ru and 2 Si; C to 1 Ru; Ru to a spectator's Si (×3)"}, "after": {"eV_against_the_top_on_the_structures_mesh": 0.0, "parting_Ru1–C2_Å": 2.9, "bonded": "Ru to 2 Ru and 2 Si; C to 1 Ru; Ru to a spectator's Si (×3)"}}, "at_the_top": {"bonds_to_the_slab_Å": {"Ru1–Si(s)": [2.41, 2.47], "Ru1–Ru(s)": [2.95, 2.96], "C2–Ru(s)": [1.87]}, "own_bonds_Å": {"C2–O3": 1.16, "Ru1–C4": 1.92, "C4–O5": 1.15}, "bader_charge_e": -1.05, "bader_charges_e": {"Ru1": -0.65, "C2": 0.85, "O3": -1.1, "C4": 0.93, "O5": -1.08}, "work_function_eV": {"the_layer_alone": 5.03, "with_it": 5.69}, "wavenumbers_cm-1": "111 163 165 179 193 214 231 398 438 446 450 461 475 1958 2014", "to_the_nearest_spectators_Å": ["Ru1–Si(l) 2.30", "Ru1–Si(l) 2.36", "Ru1–Si(l) 2.48"], "structure_Å": "Ru1 0.00 0.00 1.79; C2 -2.14 1.89 2.27; O3 -2.17 2.18 3.40; C4 -0.20 0.09 3.69; O5 -0.39 0.11 4.83; Si(s) 0.66 1.15 -0.23; Si(s) -0.79 -1.17 -0.24; Ru(s) 1.78 -1.34 -0.15; Ru(s) -2.17 1.51 0.44; Si(l) 0.59 -2.22 1.90; Si(l) -2.27 -0.66 1.77; Si(l) 1.64 1.74 2.45"}}, "doubts": ["Some of these results are doubtful; see the notes after them."], "notes_on_the_results": {"doubts": ["Ru(CO)2*, with the layer, moves an atom of the slab by about 1.59 Å, so it doesn't simply lie on the face as that was cut.", "The top, with the layer, moves an atom of the slab by about 1.02 Å, so it doesn't simply lie on the face as that was cut.", "The layer itself may not last. In rev-vdW-DF2 a structure of it in which a copy broke up lay 0.77 eV lower, and was set aside."]}, "run_times": ["a search for a fragment's layers with the learned potential PET-MAD (96 atoms): 2,830 s on 16 vCPUs (AMD EPYC).", "anneals by molecular dynamics, and relaxations with a learned potential, and not DFT (80 atoms): 96 s on one shared H100.", "relaxations with a learned potential, and not DFT (80 atoms): 2 s on one shared H100.", "rev-vdW-DF2 relaxation of a slab in our DFT code, 5 runs (80 atoms): 80 to 259 s each on 16 vCPUs (AMD EPYC).", "rev-vdW-DF2 single point on a slab in our DFT code, with a search for lower electronic states, 3 runs (80 to 85 atoms): 38 to 212 s each on 16 vCPUs (AMD EPYC, Intel Xeon).", "a search for a fragment's poses with the learned potential PET-MAD (69 atoms): 656 s on 16 vCPUs (AMD EPYC).", "a search for a step's saddles with the learned potential PET-MAD, 2 runs (69 to 85 atoms): 765 to 1,506 s each on 16 vCPUs (AMD EPYC, Intel Xeon).", "a search for a fragment's poses among spectators with the learned potential PET-MAD (85 atoms): 567 s on 16 vCPUs (AMD EPYC).", "rev-vdW-DF2 search for a saddle and its ends in our DFT code, with the learned potential PET-MAD choosing the steps (85 atoms): 2,210 s on 16 vCPUs (Intel Xeon).", "r²SCAN+rVV10 single point on a slab in our DFT code, with a search for lower electronic states, 2 runs (80 to 85 atoms): 137 to 153 s each on 16 vCPUs (AMD EPYC, Intel Xeon).", "optB88-vdW single point on a slab in our DFT code, with a search for lower electronic states, 2 runs (80 to 85 atoms): 49 to 152 s each on 16 vCPUs (AMD EPYC, Intel Xeon).", "RPBE single point on a slab in our DFT code, with a search for lower electronic states, 2 runs (80 to 85 atoms): 34 to 50 s each on 16 vCPUs (AMD EPYC, Intel Xeon).", "rev-vdW-DF2 force constants of an adsorbate by finite differences in our DFT code (85 atoms): 370 s on 16 vCPUs (AMD EPYC)."]}